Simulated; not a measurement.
{"formula": "CsZrPS5", "space_group": "P-1", "property": "refractive index and optical absorption", "method": {"name": "r²SCAN+rVV10 by independent particles, moved to HSE06's gap, without excitons, local fields, phonons or spin–orbit coupling", "program": "dft", "known_error": "In our tests on 54 crystals with direct gaps over 1.2 eV, it missed the refractive index measured below the gap by 3% on average, while Abbe numbers were about a quarter too high, and absorption near the edge was often only half the measured."}, "notes": ["The onsets share the error of HSE06's gap. In our tests on 150 semiconductors to which it gave 1 to 4 eV, HSE06 missed the measured gap by 0.3 eV on average, and was up to about 1 eV too narrow in ionic ones.", "Coordinates of k are in the reciprocal axes of the conventional cell.", "The remaining notes are on the crystal's structure and ground state.", "The gap in r²SCAN+rVV10 is typically 20 to 30% too narrow, by our tests."], "caution": "The crystal's structure or ground state is in some doubt; see the notes after the results.", "values": {"refractive_index_at_long_wavelengths": 2.23, "electronic_permittivity": 4.97, "refractive_index_at_589_nm": 2.37, "refractive_index_at_589_nm_by_polarisation": {"at 19° from a": 2.24, "at 28° from c": 2.38, "at 7° from b": 2.47}, "birefringence_at_long_wavelengths": 0.165, "birefringence_at_589_nm": 0.233, "abbe_number": 10, "onset_of_direct_absorption_at_1_per_μm_eV": 2.99, "onset_above_band_gap_eV": 0.27, "onset_of_direct_absorption_at_10_per_μm_eV": 3.22, "direct_absorption_at_589_nm_per_μm": 0, "efficiency_of_an_ideal_solar_cell_0.5_μm_thick_by_direct_absorption_percent": 4.7}, "structure": {"cell": {"a": 6.633, "b": 7.526, "c": 9.255, "alpha": 104.8, "beta": 97.99, "gamma": 91.69}, "sites": [["Cs", "2i", 0.2369, 0.1729, 0.4858], ["Zr", "2i", -0.002, 0.2271, 0.0012], ["P", "2i", 0.2187, 0.5916, 0.2707], ["S", "2i", 0.0919, 0.446, 0.8227], ["S", "2i", 0.1667, 0.9647, 0.8658], ["S", "2i", 0.2587, 0.6662, 0.4939], ["S", "2i", 0.3388, 0.7857, 0.1784], ["S", "2i", 0.3361, 0.3458, 0.1766]], "relaxed_in": "r²SCAN+rVV10", "starting_structure": "a guess, made by putting other elements into another crystal's structure, and relaxing or resizing it with learned potentials"}, "ground_state": {"method": "r²SCAN+rVV10", "program": "dft", "energy_above_hull_meV_per_atom": 0, "magnetic_order": "none"}, "notes_on_the_results": {"notes": ["Every transition is moved up by 0.66 eV, which makes the least direct gap 2.83 eV, as in HSE06. The band gap in HSE06 is 2.72 eV, and without phonons nothing is absorbed between the two.", "The transition across r²SCAN+rVV10's least direct gap, at the zone-boundary point k = (0, 0, 0.5), is forbidden or nearly so: its Kane energy 2|p|²/m is under 0.01 eV. The first transition at that point whose mean Kane energy is 1 eV or more lies 0.62 eV higher.", "The polarisations' onsets lie close together: their spread, from where one reaches 1 per μm to where all do, is 0.05 eV.", "Up to 10 eV, the mean ε₂, smoothed by 0.1 eV, has peaks of 3.8 at 3.7 eV, 4.7 at 5.2 eV, 6.9 at 7.8 eV and 5.9 at 9.6 eV.", "Sunlight (AM1.5G) offers 3.8 mA/cm² above the band gap of 2.72 eV, of which a film 500 nm thick on a mirror, with no reflection at its front, absorbs 2.1 by direct transitions. With only the radiative loss of a perfect absorber with that gap, a film's efficiency would be 4.7%.", "The remaining notes are on the crystal's structure and ground state.", "The crystal's relaxation moved far from the starting structure."]}, "run_times": {"this_property": ["HSE06 single point with band energies (16 atoms, 24 k-points, bands at 6 k-points): 14 s on 32 vCPUs (AMD EPYC).", "r²SCAN+rVV10 single point with independent-particle optics (16 atoms, 48 k-points, 145 bands, k·p interpolation between the k-points): 57 s on 16 vCPUs (Intel Xeon).", "r²SCAN+rVV10 single point with independent-particle optics (16 atoms, 48 k-points, 1 k-point for the optics, 40 empty bands): 16 s on 16 vCPUs (AMD EPYC).", "Together these used 27 vCPU-minutes."]}}